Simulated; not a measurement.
{"formula": "Hf5TiN6", "space_group": "C2/m", "property": "band gap", "method": {"name": "HSE06, without phonons or spin–orbit coupling", "program": "dft", "known_error": "In our tests HSE06 closed several narrow gaps, of up to 0.3 eV, and an optical one of 0.75 eV. A zero can also be false where the real crystal has a lower symmetry."}, "notes": ["The calculation keeps the crystal's symmetry, so it could miss a gap that needs orbitals or charges to order, or atoms to pair."], "values": {"band_gap_eV": 0.0}, "structure": {"cell": {"a": 5.496, "b": 9.52, "c": 5.494, "beta": 109.43}, "sites": [["Hf", "2a", 0, 0, 0], ["Hf", "4g", 0, 0.336, 0], ["Hf", "4h", 0, 0.1658, 0.5], ["Ti", "2d", 0, 0.5, 0.5], ["N", "4i", 0.2505, 0, 0.7484], ["N", "8j", 0.2488, 0.3336, 0.7483]], "relaxed_in": "r²SCAN", "starting_structure": "a calculated one from the Alexandria database"}, "ground_state": {"method": "r²SCAN", "program": "dft", "energy_above_hull_meV_per_atom": 40, "band_gap_eV": 0.0, "band_gap_with_spin_orbit_eV": 0.0, "magnetic_order": "none"}, "run_times": {"this_property": ["HSE06 single point with band energies (12 atoms, 5×5×5 k-mesh, bands at 13 k-points): 4.2 min on 16 vCPUs (AMD EPYC).", "HSE06 single point (12 atoms, 5×5×5 k-mesh): 1.9 min on 16 vCPUs (AMD EPYC).", "Together these used 98 vCPU-minutes."]}}